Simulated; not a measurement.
{"formula": "Li4GeV2SiO10", "space_group": "P-4m2", "property": "refractive index and optical absorption", "method": {"name": "r²SCAN+U by independent particles, moved to HSE06's gap, without excitons, local fields, phonons or spin–orbit coupling", "program": "dft", "known_error": "We have no test on magnets, and in our tests on 54 other crystals with direct gaps over 1.2 eV, it missed the refractive index measured below the gap by 3% on average."}, "notes": ["In a magnet one shift for all transitions is crude, and those within an ion's own shell, which colour many such crystals, are missing.", "The onsets share the error of HSE06's gap. In our tests on seven magnetic oxides of Ti or V, HSE06's gap was 0.9 to 2.2 eV wider than the measured one.", "The remaining notes are on the crystal's structure and ground state.", "r²SCAN+U can choose the wrong magnetic order, or give one to a crystal that really has none.", "A U can give moments to a compound with one d electron that really has none, as it does the metal SrVO₃, and VO₂, whose ions really pair."], "caution": "Some of these results are doubtful; see the notes after them.", "values": {"refractive_index_at_long_wavelengths": 1.81, "electronic_permittivity": 3.27, "refractive_index_at_589_nm": 1.84, "refractive_index_at_589_nm_by_polarisation": {"across c": 1.79, "along c": 1.91}, "birefringence_at_long_wavelengths": 0.114, "birefringence_at_589_nm": 0.12, "abbe_number": 44, "onset_of_direct_absorption_at_1_per_μm_eV": 4.03, "onset_above_band_gap_eV": 0.2, "onset_of_direct_absorption_at_10_per_μm_eV": 6.43, "direct_absorption_at_589_nm_per_μm": 0, "efficiency_of_an_ideal_solar_cell_0.5_μm_thick_by_direct_absorption_percent": 0.0}, "structure": {"cell": {"a": 6.42, "c": 4.488}, "sites": [["Li", "4h", 0.2447, 0.2447, 0], ["Ge", "1c", 0.5, 0.5, 0.5], ["V", "2g", 0, 0.5, 0.4104], ["Si", "1d", 0, 0, 0.5], ["O", "2g", 0, 0.5, 0.7751], ["O", "4j", 0.2048, 0, 0.7162], ["O", "4k", 0.2843, 0.5, 0.2628]], "relaxed_in": "r²SCAN+U (U = 1 eV on V)", "starting_structure": "a calculated one from the Materials Project"}, "ground_state": {"method": "r²SCAN+U", "program": "dft", "energy_above_hull_meV_per_atom": 3, "magnetic_order": "antiferromagnetic"}, "notes_on_the_results": {"notes": ["Every transition is moved up by 1.67 eV, which makes the least direct gap 3.91 eV, as in HSE06. The band gap in HSE06 is 3.83 eV, and without phonons nothing is absorbed between the two.", "The transition across r²SCAN+U's least direct gap is forbidden or nearly so: its Kane energy 2|p|²/m is under 0.01 eV. No transition at that point up to 3.0 eV higher has a mean Kane energy of 1 eV.", "Some polarisation reaches 1 per μm at 3.99 eV, but from 4.13 to 5.30 eV none does, and only at 5.69 eV do they all. By axis, it is first reached at 4.01 eV across c and 5.68 eV along c. In between, the strongest absorption falls back to 0.00 per μm, at 4.38 eV.", "Up to 11 eV, the mean ε₂, smoothed by 0.1 eV, has a peak of 6.4 at 8.5 eV.", "The order of its spins splits polarisations that the given structure makes alike, so the spread of the onsets is unsure, and the birefringence may owe something to that order.", "A weaker band lies below the main absorption, and the onset at 1 per μm may be either's."]}, "run_times": {"this_property": ["HSE06 single point with band energies (36 atoms, 45 k-points, bands at 7 k-points, spin-polarised): 74 s on 16 vCPUs (AMD EPYC).", "r²SCAN+U single point with independent-particle optics (36 atoms, 96 k-points, 225 bands, k·p interpolation between the k-points, spin-polarised): 1.7 min on 16 vCPUs (AMD EPYC).", "r²SCAN+U single point with independent-particle optics (36 atoms, 96 k-points, 1 k-point for the optics, 68 empty bands, spin-polarised): 49 s on 16 vCPUs (AMD EPYC).", "Together these used 60 vCPU-minutes."]}}